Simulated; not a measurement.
{"formula": "Mn5Co6Sb", "space_group": "Immm", "property": "Bader charges", "method": {"name": "r²SCAN, with Bader's analysis of the density", "program": "our DFT code", "known_error": "In our tests on over 100 crystals, our DFT code's and VASP's mean charges of an element differed by 0.01 e in the median, and by about 0.3 e at most, in perchlorates, where our DFT code's match a calculation with all the electrons."}, "notes": ["A Bader charge is not an oxidation state: in a salt it's usually smaller, and in an alloy it also counts how the atoms share the space.", "Our own script averages the atoms' charges, and gives any maximum of the density on a bond between two like atoms of a non-metal or metalloid to those atoms.", "Electrons between the atoms, as in an electride, count as an atom's unless the density has a maximum there.", "The values leave out spin–orbit coupling.", "The remaining notes are on the crystal's structure and ground state.", "r²SCAN puts the magnetic metals Cr, Fe and Co too low in energy beside many of their compounds, so one that has been made can seem unstable, most of all where that element is among its competing phases.", "r²SCAN can give a metal moments that are too large, or that the real one lacks, and can choose the wrong order.", "r²SCAN's large moments on Mn made several metals' volumes over 5% too large in our tests."], "values": {"mean_charges_e": {"Mn": 0.51, "Co": -0.43, "Sb": 0.02}, "mean_basin_volumes_Å3": {"Mn": 10.7, "Co": 12.5, "Sb": 16.7}}, "structure": {"cell": {"a": 4.078, "b": 5.793, "c": 12.276}, "sites": [["Mn", "2a", 0, 0, 0], ["Mn", "4i", 0, 0, 0.331], ["Mn", "4j", 0.5, 0, 0.1676], ["Co", "4h", 0, 0.2606, 0.5], ["Co", "8l", 0, 0.245, 0.1696], ["Sb", "2d", 0.5, 0, 0.5]], "relaxed_in": "r²SCAN", "starting_structure": "a guess, made by putting other elements into another crystal's structure, and relaxing or resizing it with learned potentials"}, "ground_state": {"method": "r²SCAN", "program": "our DFT code", "energy_above_hull_meV_per_atom": 38, "magnetic_order": "ferromagnetic"}, "run_times": {"this_property": ["Our DFT code, r²SCAN single point with Bader charges (12 atoms, 576 k-points, spin-polarised): 53 s on 16 vCPUs (AMD EPYC)."]}}